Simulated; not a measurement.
{"material": "amorphous SiO₂/largely crystalline HfO₂ with an oxide layer of 50% Ba and 50% Po", "family": "dipole layers between amorphous silica and largely crystalline hafnia", "design": {"dopant": "Ba", "codopant": "Po", "share": 50}, "added_cations_1e14_per_cm2": {"Ba": 3.63, "Po": 3.63}, "method": "Learned potentials made this structure. NEP89 quenched the two films, and PET-MAD relaxed them, and then, with every mass set to 25 u, melted the middle of the stack at 5000 K, held it at 3200 K for 4.5 ps, cooled it to 1400 K in 9 ps and then to 100 K, and relaxed it. r²SCAN at 500 eV (PAW, Γ point, dipole correction) then relaxed it for up to 12 steps, towards 0.12 eV/Å. Atoms tagged 0 stayed where the potentials put them, and those tagged 2 moved as one body. The undoped stacks' and crystalline oxides' values were calculated beforehand in the DFT code, with the same PAW files. A threshold shift is the vacuum step of a blank, which is the same stack with a layer of HfO₂, less this stack's.", "check_against_measurements": "This method missed its check: for six elements, differences between mean shifts were 0.32 V off, where 0.25 was allowed and predicting no change gives 0.44. That supports a large change's direction, and not its size. The other quantities are unchecked. No measured shift was compared for Ba. No measured shift was compared for Po.", "limits": "There is no silicon channel, gate metal or fixed charge, and the layer was put at the interface by hand. The potentials have no explicit long-range electrostatics. PET-MAD's energies favour large dipoles more than r²SCAN's do, so it probably exaggerates differences between layers. The slab's free faces can set its gap. The melt's height is fixed by an assumed volume for each oxide, which the added thickness mostly repeats.", "note": "This is one small glass. Its step scatters from glass to glass by 0.6 to 1.2 V, depending on the layer, so only the mean of many is a prediction. A state's shares are as the DFT code divides it among the atoms, and another division would give other shares.", "zero_of_the_shifts": "The blank only adds HfO₂ to HfO₂, which should shift nothing, yet its vacuum step lies 0.26 ± 0.05 V from that of the stack with no layer, for an unknown cause. So the zero of these shifts is unsure by about that much, and those from the blank were mostly more negative than the measured ones.", "threshold_shift_of_all_cells_V": {"mean": -1.152, "standard_error": 0.073, "cells": 127, "mean_from_the_stack_with_no_layer": -0.888}, "r2SCAN": {"vacuum_step_hafnia_less_silica_eV": 0.452, "slab_gap_eV": 0.906, "highest_filled_state_shares": {"O": 0.94, "Si": 0.0, "Hf": 0.05, "Ba": 0.0, "Po": 0.0}, "lowest_empty_state_shares": {"O": 0.45, "Si": 0.05, "Hf": 0.0, "Ba": 0.0, "Po": 0.5}, "threshold_shift_V": -1.748, "largest_force_left_eV_per_angstrom": 0.379, "dopants": {"Ba": {"effective_coordination_number": 5.72, "oxygen_bond_angstrom": 2.683, "share_of_its_oxygens_on_Si": 0.46, "share_of_its_oxygens_on_Hf": 0.58}, "Po": {"effective_coordination_number": 3.27, "oxygen_bond_angstrom": 2.056, "share_of_its_oxygens_on_Si": 0.38, "share_of_its_oxygens_on_Hf": 0.46}}, "Si_O_Si_bridges": 43, "oxygens_on_one_Si": 10, "O_O_bonds": 0}, "structure_from_the_learned_potentials": {"cell_angstrom": [10.5, 10.5, 30.0], "elements": "O O Si O O O O Si O O O Si O O O Si O Si Si O O O O O O O Si O Si Si O O O Si O O Si O Si O Si O O O O Si O O Si O Si O O O O Si O O Si O O Si Si O O Si Si O Si Si O O O O Hf O O O O O O O O O Hf Hf O Hf Hf O O Hf O Hf O O O Hf O Hf Hf O O O O O O Hf Hf O O O Hf Hf O O Hf O Hf O O Hf O O O Hf O O O O Hf Hf O Hf O O O Hf O O O O Hf Hf O O O Ba Ba O Po O Ba O O O Po O Po Ba O O Po O", "tags": "10001001100001100100101100100110101011111001100111110011100001001111001122121112221222121112211211212121222122111212121122221221111222112111212111111111111111111111", "positions_angstrom": [[8.779, 9.708, 9.35], [10.329, 9.98, 5.7], [3.38, 1.358, 6.403], [6.757, 5.049, 8.597], [1.644, 4.262, 11.829], [6.169, 8.656, 5.9], [4.841, 9.188, 8.082], [3.699, 8.957, 12.047], [3.332, 9.244, 16.772], [3.032, 5.545, 5.475], [8.821, 7.913, 5.776], [7.364, 7.682, 6.444], [7.902, 3.769, 6.628], [8.2, 2.541, 15.985], [2.993, 2.214, 10.581], [0.332, 0.782, 6.519], [10.494, 8.426, 7.809], [4.107, 2.112, 9.422], [10.331, 9.633, 8.898], [9.469, 2.91, 8.624], [9.648, 4.505, 10.923], [4.723, 3.605, 9.224], [5.193, 5.983, 10.521], [7.815, 3.322, 13.462], [10.488, 4.592, 6.92], [1.016, 7.548, 5.51], [9.545, 2.965, 10.271], [3.54, 8.05, 6.138], [9.413, 3.357, 7.064], [5.027, 6.13, 12.166], [2.083, 8.938, 12.387], [0.295, 0.471, 8.122], [0.387, 2.187, 10.768], [10.304, 8.426, 6.178], [4.124, 7.455, 12.389], [1.853, 0.997, 6.083], [0.762, 8.406, 11.594], [8.277, 7.352, 10.546], [5.715, 0.52, 13.553], [8.382, 2.196, 11.16], [1.778, 2.615, 11.575], [9.912, 2.078, 6.196], [6.963, 6.157, 6.14], [6.625, 3.953, 11.054], [1.08, 4.854, 9.433], [3.625, 4.202, 6.241], [1.872, 6.428, 7.641], [3.793, 9.296, 10.465], [7.716, 8.484, 9.5], [0.72, 6.754, 11.343], [5.801, 4.647, 9.848], [5.185, 0.918, 9.739], [3.558, 1.579, 8.01], [3.666, 2.724, 5.552], [7.203, 10.419, 13.833], [5.034, 9.802, 9.568], [5.979, 1.739, 12.451], [4.324, 0.111, 5.936], [2.386, 6.914, 6.157], [5.187, 4.408, 6.609], [7.48, 7.823, 8.043], [0.662, 5.184, 10.937], [4.714, 9.126, 6.481], [2.556, 3.998, 7.465], [9.966, 8.721, 12.528], [7.529, 3.712, 15.105], [7.12, 2.815, 12.071], [4.481, 4.85, 12.862], [6.7, 4.818, 6.986], [1.29, 4.928, 7.877], [8.381, 5.137, 15.354], [0.708, 9.23, 10.196], [6.354, 5.755, 24.46], [1.104, 8.509, 22.7], [2.514, 3.193, 18.577], [1.095, 5.781, 22.509], [8.361, 2.554, 18.852], [0.766, 2.102, 18.636], [9.547, 0.249, 15.926], [4.607, 8.511, 22.688], [4.606, 0.536, 22.503], [6.354, 0.505, 24.456], [6.396, 6.873, 20.579], [2.851, 5.756, 24.454], [9.856, 9.629, 22.997], [8.102, 1.792, 24.093], [6.347, 9.549, 16.455], [8.102, 7.041, 24.09], [1.1, 0.868, 20.364], [6.356, 1.891, 20.384], [5.79, 1.791, 17.737], [4.604, 1.794, 24.087], [4.602, 3.259, 22.698], [4.692, 0.687, 20.461], [6.33, 4.39, 20.825], [9.853, 8.194, 24.525], [4.514, 4.254, 18.79], [8.338, 0.99, 20.408], [6.351, 8.196, 24.512], [4.697, 5.707, 20.32], [4.603, 7.046, 24.082], [0.138, 3.397, 16.421], [6.351, 2.946, 24.522], [2.79, 4.92, 20.831], [1.099, 3.256, 22.697], [9.85, 5.752, 24.46], [8.109, 8.506, 22.7], [2.838, 8.759, 18.882], [9.849, 4.376, 22.99], [9.85, 2.944, 24.518], [0.638, 6.128, 15.278], [9.814, 4.749, 20.883], [6.409, 3.272, 18.892], [2.85, 4.377, 22.99], [6.334, 9.966, 20.911], [2.857, 8.195, 24.511], [10.171, 8.766, 18.938], [9.857, 0.503, 24.469], [9.528, 1.832, 17.421], [4.155, 7.214, 19.09], [2.851, 2.945, 24.517], [2.856, 9.628, 22.986], [8.109, 0.53, 22.512], [4.604, 5.781, 22.505], [9.886, 9.769, 20.802], [1.102, 1.792, 24.089], [2.858, 0.504, 24.454], [8.922, 0.069, 18.638], [1.267, 7.81, 17.539], [3.183, 2.116, 17.029], [4.555, 0.619, 16.804], [6.353, 4.377, 22.992], [8.1, 3.252, 22.697], [1.1, 7.043, 24.089], [9.96, 1.871, 20.924], [1.334, 4.888, 18.549], [8.101, 5.78, 22.508], [0.968, 5.803, 20.324], [3.395, 6.392, 15.794], [2.92, 9.889, 20.827], [1.099, 0.534, 22.508], [1.223, 10.09, 18.796], [6.36, 9.628, 22.987], [8.008, 5.709, 20.329], [1.374, 7.705, 19.974], [6.392, 9.13, 10.142], [5.995, 4.019, 15.409], [9.856, 1.165, 13.452], [5.76, 6.184, 16.515], [4.929, 1.064, 14.858], [8.152, 9.28, 15.625], [2.951, 1.975, 20.148], [6.653, 8.628, 18.909], [1.785, 1.954, 13.008], [7.346, 5.099, 18.489], [8.87, 8.228, 17.282], [2.08, 7.845, 15.677], [6.504, 6.557, 12.844], [8.464, 7.001, 12.551], [3.319, 3.631, 14.625], [4.46, 10.164, 18.751], [4.638, 9.979, 12.86], [10.066, 5.301, 16.754], [9.356, 7.053, 19.674]]}, "structure_after_r2SCAN": {"cell_angstrom": [10.5, 10.5, 30.0], "elements": "O O Si O O O O Si O O O Si O O O Si O Si Si O O O O O O O Si O Si Si O O O Si O O Si O Si O Si O O O O Si O O Si O Si O O O O Si O O Si O O Si Si O O Si Si O Si Si O O O O Hf O O O O O O O O O Hf Hf O Hf Hf O O Hf O Hf O O O Hf O Hf Hf O O O O O O Hf Hf O O O Hf Hf O O Hf O Hf O O Hf O O O Hf O O O O Hf Hf O Hf O O O Hf O O O O Hf Hf O O O Ba Ba O Po O Ba O O O Po O Po Ba O O Po O", "tags": "10001001100001100100101100100110101011111001100111110011100001001111001122121112221222121112211211212121222122111212121122221221111222112111212111111111111111111111", "positions_angstrom": [[8.776, 9.691, 9.352], [10.329, 9.98, 5.7], [3.38, 1.358, 6.403], [6.757, 5.049, 8.597], [1.759, 4.156, 11.789], [6.169, 8.656, 5.9], [4.841, 9.188, 8.082], [3.648, 8.931, 11.975], [3.158, 9.022, 16.316], [3.032, 5.545, 5.475], [8.821, 7.913, 5.776], [7.364, 7.682, 6.444], [7.902, 3.769, 6.628], [8.102, 2.512, 15.776], [3.023, 2.122, 10.54], [0.332, 0.782, 6.519], [10.494, 8.426, 7.809], [4.153, 2.079, 9.408], [10.331, 9.633, 8.898], [9.469, 2.91, 8.624], [9.714, 4.451, 11.002], [4.723, 3.605, 9.224], [5.212, 6.015, 10.527], [7.622, 3.316, 13.346], [10.488, 4.592, 6.92], [1.016, 7.548, 5.51], [9.546, 2.918, 10.264], [3.54, 8.05, 6.138], [9.413, 3.357, 7.064], [5.198, 6.265, 12.178], [2.029, 8.863, 12.335], [0.295, 0.471, 8.122], [0.402, 2.158, 10.716], [10.304, 8.426, 6.178], [4.128, 7.459, 12.389], [1.853, 0.997, 6.083], [0.711, 8.302, 11.575], [8.374, 7.234, 10.42], [5.641, 0.586, 13.331], [8.352, 2.178, 11.094], [1.809, 2.487, 11.532], [9.912, 2.078, 6.196], [6.963, 6.157, 6.14], [6.71, 4.022, 10.968], [1.069, 4.782, 9.416], [3.625, 4.202, 6.241], [1.872, 6.428, 7.641], [3.756, 9.231, 10.386], [7.738, 8.441, 9.506], [0.77, 6.652, 11.31], [5.786, 4.677, 9.831], [5.224, 0.872, 9.688], [3.558, 1.579, 8.01], [3.666, 2.724, 5.552], [7.161, 10.611, 13.576], [5.054, 9.752, 9.573], [5.805, 1.798, 12.186], [4.324, 0.111, 5.936], [2.386, 6.914, 6.157], [5.187, 4.408, 6.609], [7.48, 7.823, 8.043], [0.762, 5.082, 10.941], [4.714, 9.126, 6.481], [2.556, 3.998, 7.465], [9.838, 8.391, 12.488], [7.335, 3.679, 14.99], [7.041, 2.787, 11.942], [4.909, 4.991, 13.023], [6.7, 4.818, 6.986], [1.29, 4.928, 7.877], [8.161, 5.126, 15.026], [0.651, 9.173, 10.214], [6.187, 5.502, 23.983], [0.936, 8.256, 22.223], [2.405, 3.097, 18.294], [0.928, 5.528, 22.031], [8.203, 2.45, 18.545], [0.622, 1.985, 18.236], [9.425, 0.163, 15.627], [4.44, 8.258, 22.211], [4.439, 0.283, 22.026], [6.187, 0.252, 23.979], [6.243, 6.685, 20.096], [2.684, 5.503, 23.977], [9.689, 9.376, 22.52], [7.935, 1.539, 23.616], [6.157, 9.387, 15.974], [7.935, 6.788, 23.613], [0.922, 0.651, 19.934], [6.119, 1.749, 19.924], [5.693, 1.521, 17.344], [4.436, 1.541, 23.61], [4.435, 3.006, 22.22], [4.534, 0.51, 20.021], [6.164, 4.202, 20.322], [9.686, 7.941, 24.048], [4.357, 4.096, 18.312], [8.1, 0.831, 20.015], [6.184, 7.943, 24.035], [4.558, 5.529, 19.88], [4.436, 6.793, 23.604], [0.036, 3.312, 15.801], [6.184, 2.693, 24.044], [2.605, 4.632, 20.284], [0.932, 3.004, 22.22], [9.684, 5.499, 23.983], [7.942, 8.253, 22.223], [2.661, 8.561, 18.462], [9.682, 4.123, 22.513], [9.683, 2.691, 24.041], [0.215, 6.15, 14.658], [9.646, 4.524, 20.395], [6.246, 3.119, 18.389], [2.683, 4.124, 22.513], [6.209, 9.807, 20.424], [2.69, 7.942, 24.034], [9.996, 8.579, 18.491], [9.69, 0.25, 23.992], [9.404, 1.669, 17.201], [3.995, 7.014, 18.61], [2.684, 2.692, 24.04], [2.689, 9.375, 22.509], [7.942, 0.277, 22.035], [4.438, 5.528, 22.028], [9.716, 9.524, 20.327], [0.935, 1.539, 23.612], [2.691, 0.251, 23.977], [8.723, -0.041, 18.228], [1.029, 7.575, 17.062], [3.053, 1.981, 16.733], [4.376, 0.455, 16.452], [6.186, 4.124, 22.514], [7.933, 2.999, 22.22], [0.933, 6.79, 23.612], [9.788, 1.617, 20.496], [1.148, 4.723, 18.066], [7.934, 5.527, 22.031], [0.772, 5.606, 19.868], [3.04, 6.148, 15.404], [2.75, 9.646, 20.345], [0.932, 0.281, 22.031], [1.045, 9.902, 18.309], [6.193, 9.376, 22.509], [7.86, 5.498, 19.854], [1.206, 7.501, 19.504], [6.397, 9.05, 10.156], [5.832, 3.853, 15.477], [9.824, 1.706, 13.698], [5.446, 6.207, 16.167], [4.791, 1.138, 14.573], [8.016, 9.221, 15.224], [2.789, 1.758, 19.766], [6.496, 8.472, 18.466], [1.831, 1.832, 12.95], [7.198, 4.937, 17.999], [8.678, 8.148, 16.832], [1.85, 7.696, 15.252], [6.691, 6.996, 12.674], [8.627, 6.634, 12.33], [3.323, 3.546, 14.488], [4.284, 9.957, 18.319], [4.599, 9.985, 12.691], [9.958, 5.179, 16.273], [9.223, 6.806, 19.147]]}, "run_times": ["melt and quench of 2 cells with the learned potential PET-MAD, 64 runs (164 atoms): 2,503 to 6,316 s each on 4 vCPUs (AMD EPYC, Intel Xeon).", "r²SCAN relaxation, 127 runs (164 atoms): 469 to 2,619 s each on 16 vCPUs (AMD EPYC, Intel Xeon).", "HSE06 single point, 4 runs (164 atoms): 750 to 1,124 s each on 16 vCPUs (AMD EPYC, Intel Xeon)."]}